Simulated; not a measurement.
{"formula": "MgTaCo4", "space_group": "F-43m", "property": "relaxed structure and formation energy", "method": {"name": "r²SCAN", "program": "dft", "known_error": "On magnetic metals in our tests, it missed measured formation enthalpies by 0.08 eV per atom and volumes by 2% on average. Its competing phases and elements may have used any of our builds. Put on one zero, their energies agreed within 0.13 meV per atom in nine of ten, but about one magnetic run in fifty ended in another state."}, "notes": ["A learned potential took the relaxation's first steps, and DFT finished it. No distortion of lower symmetry was looked for, except any that an order of spins or orbitals brings, so the crystal may be unstable against one.", "The values with spin–orbit coupling rest on a further run, with no atom moved and the spins started along c. All the others leave it out.", "The hull is built from a list of measured and predicted phases of these elements, in the same method. Most of those were relaxed by a learned potential and then loosely by DFT, which in a few left the potential's cell as it was.", "In our tests the cohesive energies of 22 transition metals missed by 0.4 eV per atom on average, and a compound carries its elements' errors in proportion.", "The states at the Fermi level are averaged over about 0.1 eV.", "The formation energy is relative to hcp Mg, bcc Ta and ferromagnetic fcc Co (lower in r²SCAN than its usual form).", "Our list of phases has no other structure of this formula, so none was compared.", "r²SCAN puts the magnetic metals Cr, Fe and Co too low in energy beside many of their compounds, so one that has been made can seem unstable, most of all where that element is among its competing phases. In our tests, the formation energies of CoSb, Co₂P, Zr₂Co, HfCo₂, FeGe, FeSi and Cr₃Si lay about 0.1 to 0.2 eV per atom above measured ones, but those of Pt's alloys with Cr or Fe (CrPt₃, FePt, FePt₃ and Fe₃Pt) lay about as far below.", "r²SCAN can give a metal moments that are too large, or that the real one lacks, and can choose the wrong order."], "values": {"formation_energy_eV_per_atom": -0.023, "energy_above_hull_meV_per_atom": 46, "cohesive_energy_eV_per_atom": 4.79, "band_gap_eV": 0.0, "states_at_fermi_level_per_eV_per_atom": 0.99, "unenhanced_sommerfeld_coefficient_mJ_per_K2_per_mol_of_atoms": 2.33, "density_g_per_cm3": 9.59, "volume_Å3_per_atom": 12.73, "magnetic_order": "ferromagnetic", "kind_of_order_is_decided_in_this_method": true, "net_moment_μB_per_formula_unit": 5.11, "formation_energy_with_spin_orbit_eV_per_atom": -0.025, "band_gap_with_spin_orbit_eV": 0.0, "states_at_fermi_level_with_spin_orbit_per_eV_per_atom": 1.02, "dimensions_of_bonding": 3, "is_polar": false, "nearest_neighbours_Å": {"Co–Co": 2.37, "Mg–Co": 2.79, "Ta–Co": 2.79}, "neighbours": {"Mg": "12 Co at 2.79 Å and 4 Ta at 2.92 Å", "Ta": "12 Co at 2.79 Å and 4 Mg at 2.92 Å", "Co": "6 Co (3 at 2.37 and 3 at 2.39 Å), 3 Ta at 2.79 Å and 3 Mg at 2.79 Å [icosahedron]"}, "lowest_mixture_of_other_formulas": [{"formula": "Co", "share_of_atoms": 0.5}, {"formula": "TaCo", "space_group": "Pm-3m", "share_of_atoms": 0.333, "formation_energy_eV_per_atom": -0.207, "structure_is_from": "the Materials Project"}, {"formula": "Mg", "share_of_atoms": 0.167}], "energy_above_that_mixture_meV_per_atom": 46}, "structure": {"cell": {"a": 6.735}, "sites": [["Mg", "4a", 0, 0, 0], ["Ta", "4c", 0.25, 0.25, 0.25], ["Co", "16e", 0.6244, 0.6244, 0.6244]], "relaxed_in": "r²SCAN", "before_relaxation": {"source": "a calculated one from the Alexandria database", "space_group": "F-43m", "cell": {"a": 6.723}, "sites": [["Mg", "4a", 0, 0, 0], ["Ta", "4c", 0.25, 0.25, 0.25], ["Co", "16e", 0.6254, 0.6254, 0.6254]]}}, "run_times": {"relaxation_and_ground_state": ["The learned potential PET-OMat, first guess at the structure, which DFT may not use (6 atoms): 14 s on 4 vCPUs (AMD EPYC).", "r²SCAN single point, 2 runs (6 atoms, spin-polarised): 11 s (5×5×5 k-mesh) and 19 s (8×8×8 k-mesh, light settings) on 4 vCPUs (AMD EPYC).", "r²SCAN relaxation (6 atoms, 8×8×8 k-mesh, spin-polarised, 6 steps): 18 s on 4 vCPUs (AMD EPYC).", "r²SCAN relaxation, 3 runs (spin-polarised): from 13 s (12 atoms, 256 k-points, 5 steps) to 29 s (12 atoms, 256 k-points, 6 steps) on 16 vCPUs (AMD EPYC), summing to 60 s.", "r²SCAN single point, 11 runs: from 5 s (6 atoms, 8×8×8 k-mesh, light settings) to 36 s (12 atoms, 256 k-points, spin-polarised, light settings) on 4 vCPUs (AMD EPYC), summing to 3.7 min.", "r²SCAN single point (12 atoms, 864 k-points, spin-polarised): 27 s on 16 vCPUs (AMD EPYC).", "r²SCAN single point with band energies (6 atoms, 12×12×12 k-mesh, bands at 108 k-points, spin-polarised): 33 s on 4 vCPUs (AMD EPYC).", "r²SCAN single point with density of states (6 atoms, 6×6×6 k-mesh, 12×12×12 k-mesh for the density of states, spin-polarised): 15 s on 4 vCPUs (AMD EPYC).", "r²SCAN+SOC single point with density of states (6 atoms, 6×6×6 k-mesh, 12×12×12 k-mesh for the density of states): 20 s on 16 vCPUs (AMD EPYC).", "Together these used 51 vCPU-minutes."]}}